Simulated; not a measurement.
{"material": "amorphous ZrO₂", "defect": "S in place of O", "method": "These results are calculated by density functional theory, in the hybrid HSE06 unless a key names another functional. The film is modelled by 6 periodic cells, with no surface, which were chosen from 12 for a low energy and a wide gap. First the learned potential PET-MAD-S 1.6 quenched them from the melt at about 70 K/ps, with springs to keep hot anions from pairing. r²SCAN then aged each by keeping whichever of over 100 local disturbances lowered it, and r²SCAN+rVV10 relaxed it to zero stress. Plain r²SCAN then relaxed its atoms once more. Each site is a random O atom of a cell. The film only relaxes about the defect, and isn't melted or annealed with it, so an impurity that was there during growth may be bonded otherwise. Our plane-wave PAW DFT code relaxed each charge at fixed volume and spin, first in r²SCAN (500 eV) from distorted starts and from the neighbouring charges' structures, and then in HSE06 (450 eV) from the best of those, at Γ. Spin–orbit coupling and zero-point motion are left out. Charged cells have Kumagai and Oba's correction, and vertical levels that of Gake et al., both in our own code, with the film's dielectric constants from perturbation theory in r²SCAN, at Γ in one to three of its cells.", "known_error": "In our tests, mostly on vacancies, H and main-group guests in oxides and nitrides, a site's thermodynamic level in HSE06 moved by 0.05 eV in VASP at the same structures (root mean square), by 0.2 in a cell four times as large, and by 0.2 with 60% more starts, which moved a mean of six sites by 0.1. Most hardly moved, and a few by 1 eV or more. Those starts moved HSE06's vertical levels by 0.4 eV, and formation energies in both HSE06 and r²SCAN by 0.2, apart from two sites in Si₃N₄. Where we compared them, HSE06's gaps of such cells lay from about 1.5 eV under measured ones (SiO₂ and AlN) to about 1 over (Nb₂O₅), so whether a level near an edge is in a real film's gap isn't settled.", "check_against_measurements": "In HSE06, eleven vertical levels in amorphous oxides were 0.9 eV from measured absorption, photoemission and detrapping energies (root mean square), which misses our bar of 0.6, though an absorption also has the attraction that these leave out. The error in a change was 1.2 eV, against 2.1 for predicting none. HSE06's thermodynamic levels in two silicate glasses failed against redox potentials in melts: under 80% of pairs were in order, and changes were worse than predicting none. A melt compensates each charge and these cells don't, and the errors follow the defect's charge, by about 1 eV for each unit.", "definitions": "A level is the Fermi level at which two relaxed charges are equal in energy, whatever barrier lies between them. A vertical level keeps the atoms of its first charge, and has no attraction between electron and hole. Each method's edges are its own highest filled and lowest empty levels of the same cell with nothing added. They can be tail states, and they and the film's own traps can lie on the miscoordinated atoms that a fast quench leaves. U is the level at which a charge gains an electron less that at which it loses one. It is given only at sites where every carrier is on or beside the defect, so its mean needn't be the difference of the mean levels. A carrier counts as spread if under about half of it lies in a sphere of 15 atoms' volume. So small a cell can't hold a shallow, hydrogen-like state. A state with no unpaired electron is spin-restricted. Each method has its own state of each charge, which is the lowest that it found, except that one with a spread carrier has to be 0.7 eV lower to count, and one with a carrier trapped elsewhere 0.5 eV. Charges that weren't tried can be lower, as the film itself can trap further carriers. A bond is any contact within 0.45 Å of the covalent radii's sum that no third atom bridges at over 80°. Formation energies have the Fermi level at the method's own valence edge, and exchange atoms with orthorhombic S₈ and O₂ molecules. They leave out what the glass itself gained, where undoing the defect shows a gain.", "charges_tried": ["+2", "+1", "0", "−1"], "sites": 6, "levels": [{"charges": "+2/+1", "above_valence_edge_in_hse06_ev": {"mean": 3.26, "standard_deviation": 0.38, "sites": 6}, "below_conduction_edge_in_hse06_ev": {"mean": 1.95, "standard_deviation": 0.31, "sites": 6}, "above_valence_edge_by_site_in_hse06_ev": [3.72, 3.75, 3.22, 2.89, 3.1, 2.9], "above_valence_edge_in_r2scan_ev": {"mean": 2.34, "standard_deviation": 0.41, "sites": 6}}, {"charges": "+1/0", "above_valence_edge_in_hse06_ev": {"mean": 1.97, "standard_deviation": 0.39, "sites": 6}, "below_conduction_edge_in_hse06_ev": {"mean": 3.24, "standard_deviation": 0.36, "sites": 6}, "above_valence_edge_by_site_in_hse06_ev": [2.12, 2.58, 1.67, 1.99, 2.02, 1.44], "above_valence_edge_in_r2scan_ev": {"mean": 1.19, "standard_deviation": 0.43, "sites": 6}}, {"charges": "0/−1", "above_valence_edge_in_hse06_ev": {"mean": 4.58, "standard_deviation": 0.18, "sites": 6}, "below_conduction_edge_in_hse06_ev": {"mean": 0.63, "standard_deviation": 0.23, "sites": 6}, "above_valence_edge_by_site_in_hse06_ev": [4.36, 4.53, 4.67, 4.58, 4.87, 4.47], "above_valence_edge_where_all_carriers_are_on_or_beside_the_defect_in_hse06_ev": {"mean": 4.62, "standard_deviation": 0.21, "sites": 4}, "above_valence_edge_in_r2scan_ev": {"mean": 3.78, "standard_deviation": 0.16, "sites": 6}, "notes_on_hse06": ["At 4 of the 6 sites the spin changes on the atoms beside the S, and hardly on the S itself.", "At 2 of the 6 sites a carrier lies mainly on the film's atoms beyond the defect's first neighbours at charge −1, in a trap that the film has anyway or that the defect made."]}, {"charges": "+2/0", "above_valence_edge_in_hse06_ev": {"mean": 2.62, "standard_deviation": 0.36, "sites": 6}, "below_conduction_edge_in_hse06_ev": {"mean": 2.59, "standard_deviation": 0.31, "sites": 6}, "above_valence_edge_by_site_in_hse06_ev": [2.92, 3.16, 2.45, 2.44, 2.56, 2.17], "above_valence_edge_in_r2scan_ev": {"mean": 1.76, "standard_deviation": 0.37, "sites": 6}}], "vertical_levels": [{"from_charge": "+2", "to_charge": "+1", "above_valence_edge_in_hse06_ev": {"mean": 4.93, "standard_deviation": 0.14, "sites": 4}, "below_conduction_edge_in_hse06_ev": {"mean": 0.32, "standard_deviation": 0.07, "sites": 4}, "above_valence_edge_by_site_in_hse06_ev": [4.93, 5.05, 4.74, null, 5.01, null], "notes_on_hse06": ["At 2 of the 6 sites there is no value, as a carrier lay away from the defect, the orbital nearest the gap wasn't the defect's, the changed state wasn't found on it, or a calculation failed. The mean leaves such sites out."]}, {"from_charge": "+1", "to_charge": "+2", "above_valence_edge_in_hse06_ev": {"mean": 0.74, "standard_deviation": 0.5, "sites": 6}, "below_conduction_edge_in_hse06_ev": {"mean": 4.46, "standard_deviation": 0.42, "sites": 6}, "above_valence_edge_by_site_in_hse06_ev": [1.32, 1.25, 0.73, 0.17, 0.83, 0.16]}, {"from_charge": "+1", "to_charge": "0", "above_valence_edge_in_hse06_ev": {"mean": 3.54, "standard_deviation": 0.47, "sites": 6}, "below_conduction_edge_in_hse06_ev": {"mean": 1.67, "standard_deviation": 0.4, "sites": 6}, "above_valence_edge_by_site_in_hse06_ev": [4.0, 4.11, 3.42, 3.19, 3.62, 2.89]}, {"from_charge": "0", "to_charge": "+1", "above_valence_edge_in_hse06_ev": {"mean": 0.63, "standard_deviation": 0.43, "sites": 5}, "below_conduction_edge_in_hse06_ev": {"mean": 4.57, "standard_deviation": 0.42, "sites": 5}, "above_valence_edge_by_site_in_hse06_ev": [null, 1.22, 0.14, 0.84, 0.65, 0.28], "notes_on_hse06": ["At 1 of the 6 sites there is no value, as a carrier lay away from the defect, the orbital nearest the gap wasn't the defect's, the changed state wasn't found on it, or a calculation failed. The mean leaves such sites out."]}, {"from_charge": "−1", "to_charge": "0", "above_valence_edge_in_hse06_ev": {"mean": 3.65, "standard_deviation": 0.34, "sites": 4}, "below_conduction_edge_in_hse06_ev": {"mean": 1.52, "standard_deviation": 0.23, "sites": 4}, "above_valence_edge_by_site_in_hse06_ev": [3.78, null, 3.85, 3.14, 3.82, null], "notes_on_hse06": ["At 2 of the 6 sites there is no value, as a carrier lay away from the defect, the orbital nearest the gap wasn't the defect's, the changed state wasn't found on it, or a calculation failed. The mean leaves such sites out."]}], "u_by_charge_in_hse06_ev": {"+1": {"mean": -1.29, "standard_deviation": 0.28, "sites": 6}, "0": {"mean": 2.67, "standard_deviation": 0.34, "sites": 4}}, "states_in_hse06": [{"charge": "+2", "sites_by_where_its_carriers_lie": {"on or beside the defect": 6}, "sites_where_it_is_the_lowest_of_the_charges_tried_somewhere_in_the_gap": 6, "sites_by_unpaired_electrons": {"0": 6}, "sites_with_a_new_bond_between_anions": {"O–S": 6}, "bonds_of_the_added_S": {"Zr": {"mean_number": 2.5, "mean_length_angstrom": 2.79}, "O": {"mean_number": 1.0, "mean_length_angstrom": 1.67}}, "formation_energy_in_r2scan_ev": {"mean": 0.98, "standard_deviation": 0.51, "sites": 6}}, {"charge": "+1", "sites_by_where_its_carriers_lie": {"on or beside the defect": 6}, "sites_where_it_is_the_lowest_of_the_charges_tried_somewhere_in_the_gap": 0, "sites_by_unpaired_electrons": {"1": 6}, "sites_by_element_with_most_spin": {"S": 5, "O": 1}, "spin_on_the_added_S_where_the_state_has_unpaired_electrons": {"mean": 0.53, "standard_deviation": 0.13, "sites": 6}, "bonds_of_the_added_S": {"Zr": {"mean_number": 3.7, "mean_length_angstrom": 2.71}, "O": {"mean_number": 0.2, "mean_length_angstrom": 2.1}}, "formation_energy_in_r2scan_ev": {"mean": 3.32, "standard_deviation": 0.75, "sites": 6}}, {"charge": "0", "sites_where_it_is_the_lowest_of_the_charges_tried_somewhere_in_the_gap": 6, "sites_by_unpaired_electrons": {"0": 6}, "bonds_of_the_added_S": {"Zr": {"mean_number": 4.2, "mean_length_angstrom": 2.62}}, "formation_energy_in_r2scan_ev": {"mean": 4.5, "standard_deviation": 0.81, "sites": 6}}, {"charge": "−1", "sites_by_where_its_carriers_lie": {"on or beside the defect": 4, "some trapped elsewhere in the film": 2}, "sites_where_it_is_the_lowest_of_the_charges_tried_somewhere_in_the_gap": 6, "sites_by_unpaired_electrons": {"1": 6}, "sites_by_element_with_most_spin": {"Zr": 6}, "the_guests_spin_and_bonds_are_of": "the 4 of these sites with no carrier elsewhere", "spin_on_the_added_S_where_the_state_has_unpaired_electrons": {"mean": 0.04, "standard_deviation": 0.01, "sites": 4}, "bonds_of_the_added_S": {"Zr": {"mean_number": 4.2, "mean_length_angstrom": 2.6}}, "formation_energy_in_r2scan_ev": {"mean": 8.28, "standard_deviation": 0.91, "sites": 6}}], "film": {"cells": 6, "atoms_in_a_cell": {"O": 72, "Zr": 36}, "atoms_of_all_its_cells_by_number_of_bonds_in_r2scan": {"O": {"2": 12, "3": 262, "4": 156, "5": 2}, "Zr": {"5": 6, "6": 79, "7": 109, "8": 21, "9": 1}}, "density_in_r2scan_rvv10_g_per_cm3": 5.51, "static_dielectric_constant_in_r2scan": 21.55, "electronic_dielectric_constant_in_r2scan": 4.72, "gap_in_hse06_ev": 5.21, "gap_in_r2scan_ev": 4.05, "cells_found_to_trap_one_hole_stably_with_nothing_added_in_hse06": "6 of 6", "level_of_that_hole_above_valence_edge_in_hse06_ev": {"mean": 0.97, "standard_deviation": 0.06, "sites": 6}, "cells_found_to_trap_one_electron_stably_with_nothing_added_in_hse06": "6 of 6", "level_of_that_electron_above_valence_edge_in_hse06_ev": {"mean": 4.61, "standard_deviation": 0.12, "sites": 6}}, "run_times": ["a batch of r²SCAN relaxations in our DFT code, 142 runs (108 atoms): 10 to 546 s each on 16 vCPUs (AMD EPYC, Intel Xeon).", "a batch of HSE06 relaxations in our DFT code, 42 runs (2 to 108 atoms): 22 to 722 s each on 16 vCPUs (AMD EPYC, Intel Xeon).", "a batch of HSE06 single points in our DFT code, 6 runs (108 atoms): 181 to 569 s each on 16 vCPUs (AMD EPYC)."]}